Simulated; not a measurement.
{"formula": "Ba2HfSeS3", "space_group": "Immm", "property": "relaxed structure and formation energy", "method": {"name": "r²SCAN+rVV10", "program": "dft"}, "notes": ["A learned potential took the relaxation's first steps, and DFT finished it. No distortion of lower symmetry was looked for, except any that an order of spins or orbitals brings, so the crystal may be unstable against one.", "The values with spin–orbit coupling rest on a further run, with no atom moved. All the others leave it out.", "The hull is built from a list of measured and predicted phases of these elements, in the same method. Most of those were relaxed by a learned potential and then loosely by DFT, which in a few left the potential's cell as it was.", "In our tests the cohesive energies of 22 transition metals missed by 0.4 eV per atom on average, and a compound carries its elements' errors in proportion.", "A label such as S1 counts that element's sites, in the structure's order.", "The formation energy is relative to bcc Ba, hcp Hf, trigonal Se and orthorhombic S₈.", "Our list of phases has no other structure of this formula, so none was compared."], "caution": "Some of these results are doubtful; see the notes after them.", "values": {"formation_energy_eV_per_atom": -2.16, "energy_above_hull_meV_per_atom": 79, "cohesive_energy_eV_per_atom": 5.46, "band_gap_eV": 1.07, "gap_is_direct": false, "least_direct_gap_eV": 1.19, "density_g_per_cm3": 5.25, "volume_Å3_per_atom": 28.4, "magnetic_order": "none", "formation_energy_with_spin_orbit_eV_per_atom": -2.16, "band_gap_with_spin_orbit_eV": 1.04, "least_direct_gap_with_spin_orbit_eV": 1.11, "dimensions_of_bonding": 3, "is_polar": false, "nearest_neighbours_Å": {"Hf–S": 2.46, "Hf–Se": 2.56, "Ba–S": 3.05}, "neighbours": {"Ba": "7 S (1 at 3.05, 2 at 3.42 and 4 at 3.57 Å) and 2 Se at 3.35 Å", "Hf": "4 S (2 at 2.46 and 2 at 2.56 Å) and 2 Se at 2.56 Å [HfS₄Se₂ octahedron]", "Se": "2 Hf at 2.56 Å (180° apart) and 4 Ba at 3.35 Å", "S1": "2 Hf at 2.46 Å (180° apart) and 4 Ba at 3.42 Å", "S2": "1 Hf at 2.56 Å and 5 Ba (1 at 3.05 and 4 at 3.57 Å)"}, "lowest_mixture_of_other_formulas": [{"formula": "Ba2HfSe2S2", "space_group": "I4/mmm", "share_of_atoms": 0.5, "formation_energy_eV_per_atom": -2.219, "structure_is_from": "Alexandria"}, {"formula": "Ba4HfS6", "space_group": "R-3c", "share_of_atoms": 0.262, "formation_energy_eV_per_atom": -2.35, "structure_is_by_analogy": true}, {"formula": "BaHfS3", "space_group": "Pnma", "share_of_atoms": 0.238, "formation_energy_eV_per_atom": -2.164, "structure_is_from": "the Materials Project"}], "energy_above_that_mixture_meV_per_atom": 79}, "structure": {"cell": {"a": 4.929, "b": 5.123, "c": 15.747}, "sites": [["Ba", "4i", 0, 0, 0.3562], ["Hf", "2a", 0, 0, 0], ["Se", "2d", 0.5, 0, 0.5], ["S", "2b", 0, 0.5, 0.5], ["S", "4i", 0, 0, 0.1624]], "relaxed_in": "r²SCAN+rVV10", "before_relaxation": {"source": "a calculated one from the Alexandria database", "space_group": "Immm", "cell": {"a": 4.972, "b": 5.182, "c": 15.867}, "sites": [["Ba", "4i", 0, 0, 0.3559], ["Hf", "2a", 0, 0, 0], ["Se", "2d", 0.5, 0, 0.5], ["S", "2b", 0, 0.5, 0.5], ["S", "4i", 0, 0, 0.1617]]}}, "notes_on_the_results": {"notes": ["Through its 2 Se and 7 S, Ba shares faces with 5 Ba and 4 Hf, edges with 4 Ba, and corners with 8 Ba and 1 Hf. Through its 2 Se and 4 S, Hf shares faces with 8 Ba, and corners with 2 Ba and 4 Hf (Hf–S/Se–Hf 180°).", "No moments survive from a start with parallel spins.", "The band gap is indirect, from the zone-boundary point k = (0.5, 0.5, 0) to Γ. The least direct gap lies at Γ. Here k is in the reciprocal axes of the conventional cell.", "At its size, the gap in r²SCAN+rVV10 is typically 20 to 40% too narrow, by our tests, and can be under half the real one."], "on_the_method": {"known_error": "On compounds with a large volume per atom in our tests, it missed measured formation enthalpies by 0.06 eV per atom and volumes by 1.7% on average. Its competing phases and elements may have used any of our builds. Put on one zero, their energies agreed within 0.13 meV per atom in nine of ten, but about one magnetic run in fifty ended in another state."}}, "run_times": {"relaxation_and_ground_state": ["The learned potential PET-MAD, first guess at the structure, which DFT may not use (7 atoms): 14 s on 4 vCPUs (AMD EPYC).", "r²SCAN+rVV10 single point, 3 runs (7 atoms): from 6 s (32 k-points) to 12 s (64 k-points, spin-polarised) on 4 vCPUs (AMD EPYC), summing to 27 s.", "r²SCAN+rVV10 relaxation (7 atoms, 64 k-points, 5 steps): 15 s on 4 vCPUs (AMD EPYC).", "r²SCAN+rVV10 single point with band energies, 2 runs (7 atoms, 64 k-points): 10 s (bands at 60 k-points) and 10 s (bands at 9 k-points) on 4 vCPUs (AMD EPYC).", "r²SCAN+rVV10+SOC single point with band energies (7 atoms, 32 k-points, bands at 10 k-points): 16 s on 4 vCPUs (AMD EPYC).", "Together these used 6.1 vCPU-minutes."]}}